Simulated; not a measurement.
{"formula": "Ba2NF", "space_group": "R-3m", "property": "relaxed structure and formation energy", "method": {"name": "r²SCAN", "program": "dft", "known_error": "On compounds other than oxides and halides in our tests, it missed measured formation enthalpies by 0.06 eV per atom and volumes by 1.6% on average. Its competing phases and elements may have used any of our builds. Put on one zero, their energies agreed within 0.13 meV per atom in nine of ten, but about one magnetic run in fifty ended in another state."}, "notes": ["A learned potential took the relaxation's first steps, and DFT finished it. No distortion of lower symmetry was looked for, except any that an order of spins or orbitals brings, so the crystal may be unstable against one.", "The hull is built from a list of measured and predicted phases of these elements, in the same method. Most of those were relaxed by a learned potential and then loosely by DFT, which in a few left the potential's cell as it was.", "The formation energy is relative to bcc Ba, N₂ molecules and F₂ molecules.", "The gap in r²SCAN is typically 20 to 30% too narrow, by our tests."], "values": {"formation_energy_eV_per_atom": -1.965, "energy_above_hull_meV_per_atom": 0, "cohesive_energy_eV_per_atom": 4.4, "band_gap_eV": 1.2, "gap_is_direct": true, "least_direct_gap_eV": 1.2, "density_g_per_cm3": 5.57, "volume_Å3_per_atom": 22.94, "magnetic_order": "none", "dimensions_of_bonding": 3, "is_polar": false, "nearest_neighbours_Å": {"Ba–N": 2.75, "Ba–F": 2.94}, "neighbours": {"Ba": "3 N at 2.75 Å and 3 F at 2.94 Å [BaN₃F₃ octahedron, angles 86 to 93°]", "N": "6 Ba at 2.75 Å", "F": "6 Ba at 2.94 Å"}, "shortest_distances_of_other_pairs_Å": {"Ba–Ba": 3.79}, "lowest_mixture_of_other_formulas": [{"formula": "Ba12N7", "space_group": "P2/m", "share_of_atoms": 0.559, "formation_energy_eV_per_atom": -0.624, "structure_is_from": "our own calculations"}, {"formula": "BaF2", "space_group": "Fm-3m", "share_of_atoms": 0.375, "formation_energy_eV_per_atom": -4.183, "structure_is_from": "the Materials Project"}, {"formula": "BaN2", "space_group": "C2/c", "share_of_atoms": 0.066, "formation_energy_eV_per_atom": -0.68, "structure_is_from": "the Materials Project"}], "energy_above_that_mixture_meV_per_atom": -3}, "structure": {"cell": {"a": 3.995, "c": 19.917}, "sites": [["Ba", "6c", 0, 0, 0.2578], ["N", "3a", 0, 0, 0], ["F", "3b", 0, 0, 0.5]], "relaxed_in": "r²SCAN", "before_relaxation": {"source": "a calculated one from the Materials Project", "space_group": "R-3m", "cell": {"a": 4.022, "c": 20.025}, "sites": [["Ba", "6c", 0, 0, 0.2576], ["N", "3a", 0, 0, 0], ["F", "3b", 0, 0, 0.5]]}}, "notes_on_the_results": {"notes": ["Through its 3 N and 3 F, Ba shares edges with 12 Ba, and corners with 6 Ba (Ba–N/F–Ba 180°).", "Learned potentials relaxed some other structures of this formula and put them higher, and DFT didn't calculate them, so one may still be lower. The nearest are in space groups I4_1/amd and P4/mmm, and are estimated to lie about 45 and 165 meV per atom higher.", "The relaxed crystal is itself among the listed phases, one from the Materials Project, and the Materials Project or the COD lists a sample in its space group.", "No moments survive from a start with parallel spins.", "The band gap is direct, at the zone-boundary point k = (0, 0.5, 1). Here k is in the reciprocal axes of the conventional cell."]}, "run_times": {"relaxation_and_ground_state": ["r²SCAN single point, 2 runs (4 atoms): 5 s (108 k-points, spin-polarised) and 6 s (500 k-points) on 4 vCPUs.", "r²SCAN relaxation (4 atoms, 108 k-points, 5 steps): 5 s on 4 vCPUs (AMD EPYC 9R45).", "r²SCAN single point with band energies, 3 runs (4 atoms, 108 k-points): from 5 s (bands at 15 k-points) to 7 s (bands at 88 k-points) on 4 vCPUs (AMD EPYC), summing to 18 s.", "Together these used 2.3 vCPU-minutes."]}}